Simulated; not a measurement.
{"formula": "NpRhIr2B2", "space_group": "Cmmm", "property": "plasma frequency and Fermi velocity", "method": {"name": "r²SCAN", "program": "The DFT code and BoltzTraP2 26.3.1", "known_error": "In our tests on 28 metals, its plasma frequencies missed the measured ones by 13% in the median and were mostly too high, most of all in the magnets Fe and FeSn, at 1.7 and 2.6 times the measured."}, "notes": ["BoltzTraP2 interpolated the bands from 1054 irreducible k-points. The sums over the Fermi surface are at 300 K, without spin–orbit coupling. The plasma frequency is Drude's, unscreened. All electrons are taken to have one mean free path λ, which isn't calculated. Correlations that make electrons heavier are left out.", "In reality an actinide's 5f bands are much changed by spin–orbit coupling and by correlation, which are left out, so these figures are only a rough guide wherever those bands reach the Fermi level.", "These are the figures of the magnetic order that is given, and can change much with that order.", "The remaining notes are on the crystal's structure and ground state.", "A partly filled 5f shell has several states in r²SCAN, and a calculation can end in one that is up to 0.1 eV per atom above the lowest, with another gap and another ranking of the magnetic orders. In our tests, r²SCAN's volumes for metals with moments on uranium, plutonium or americium ran from 6% too small to 15% too large.", "The ground state's moments on neptunium are the spins alone, without the orbital moments that spin–orbit coupling brings. The real moments on neptunium, and their order, may be quite different, and in many such metals they vanish.", "DFT can miss strong correlation in the 5f bands of neptunium, so the real states at the Fermi level may be quite different.", "r²SCAN can give a metal moments that are too large, or that the real one lacks, and can choose the wrong order."], "caution": "The crystal's structure or ground state is in some doubt; see the notes after the results.", "values": {"plasma_frequency_eV": 3.93, "rms_fermi_velocity_1e5_m_per_s": 4.46, "resistivity_times_mean_free_path_1e-16_ohm_m2": 15.3, "lowest_plasma_frequency_eV": 2.7, "highest_plasma_frequency_eV": 5.28, "resistivity_times_mean_free_path_along_best_axis_1e-16_ohm_m2": 8.67, "resistivity_times_mean_free_path_along_worst_axis_1e-16_ohm_m2": 28.9, "spin_polarisation_of_current_percent": -9}, "structure": {"cell": {"a": 5.518, "b": 9.505, "c": 3.075}, "sites": [["Np", "2a", 0, 0, 0], ["Rh", "2c", 0.5, 0, 0.5], ["Ir", "4f", 0.25, 0.25, 0.5], ["B", "4i", 0, 0.3337, 0]], "relaxed_in": "r²SCAN", "starting_structure": "a guess, made by putting other elements into another crystal's structure, and relaxing or resizing it with learned potentials"}, "ground_state": {"method": "r²SCAN", "program": "dft", "energy_above_hull_meV_per_atom": 0, "magnetic_order": "ferromagnetic", "kind_of_order_is_decided_in_this_method": false}, "notes_on_the_results": {"notes": ["The plasma frequency is 5.28 eV along c, 3.33 along b and 2.70 along a, with a root mean square of 3.93.", "The resistivity times λ is 8.67 × 10⁻¹⁶ Ω m² along c, 21.6 along b and 28.9 along a, with a harmonic mean of 15.3.", "The mean plasma frequency is 2.65 eV for the majority spin and 2.90 eV for the minority spin, which add in squares. In these sums the two spins have 0.23 and 0.17 states per eV and atom, with root-mean-square velocities of 3.95 and 5.08 × 10⁵ m/s. With one relaxation time, the current's spin polarisation is 9%, in favour of the minority spin.", "The remaining notes are on the crystal's structure and ground state.", "The magnetic order is undecided, since the lowest states are too close to rank with confidence."]}, "run_times": {"this_property": ["r²SCAN single point with band energies, 6 runs (6 atoms, 1,080 k-points, spin-polarised): from 18 s (bands at 320 k-points) to 23 s (bands at 527 k-points) on 16 vCPUs (AMD EPYC), summing to 2.0 min.", "BoltzTraP2, band interpolation and Boltzmann transport, 3 runs (6 atoms): from 6 s (10 bands, 168 irreducible k-points) to 10 s (11 bands, 1,054 irreducible k-points) on 4 vCPUs (AMD EPYC), summing to 23 s.", "Together these used 33 vCPU-minutes."]}}